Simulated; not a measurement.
{"formula": "Ba2CdWO6", "space_group": "C2/m", "property": "spin–orbit splittings at the band edges", "method": {"name": "r²SCAN with spin–orbit coupling", "program": "dft", "known_error": "In our tests on 11 semiconductors with no atom heavier than tellurium, r²SCAN's split-off energies were typically 5% under the measured ones (in Carrier and Wei, arXiv:cond-mat/0403409), while its gaps are usually too narrow, and its spin splittings have had only one test against measurement (Sakano et al., arXiv:1205.3005)."}, "notes": ["The bands, and so the gap, were made self-consistent with spin–orbit coupling, with no atom moved.", "The crystal has an inversion, which with time reversal keeps every level twofold, so no band's spins are split.", "Coordinates of k are in the reciprocal axes of the conventional cell.", "The remaining notes are on the crystal's structure and ground state.", "In a wide-gap oxide of Ti, V, Nb, Ta, Mo or W, the gap in r²SCAN is typically 0 to 15% below the measured edge of absorption, by our tests.", "With spin–orbit coupling a gap in r²SCAN is usually too narrow, so it needn't be nearer the real one than the gap without."], "values": {"r²SCAN_gap_without_the_coupling_eV": 3.57, "r²SCAN_gap_with_the_coupling_eV": 3.47, "valence_top_at": "zone-boundary point k = (0, 0, 0.5)", "conduction_bottom_at": "zone-boundary point k = (1, 0, 0)", "valence_spin_splitting_meV": 0, "valence_spin_splitting_coefficient_α_eV_Å": 0, "conduction_spin_splitting_meV": 0, "conduction_spin_splitting_coefficient_α_eV_Å": 0}, "structure": {"cell": {"a": 10.231, "b": 5.904, "c": 5.933, "beta": 125.37}, "sites": [["Ba", "4i", 0.25, 0, 0.7492], ["Cd", "2a", 0, 0, 0], ["W", "2d", 0, 0.5, 0.5], ["O", "4i", 0.2711, 0, 0.2352], ["O", "8j", 0.0184, 0.2701, 0.2903]], "relaxed_in": "r²SCAN", "starting_structure": "a calculated one, made by putting other elements into a structure from the Materials Project or the Crystallography Open Database and relaxing it with the learned potential PET-OMat"}, "ground_state": {"method": "r²SCAN", "program": "dft", "energy_above_hull_meV_per_atom": 0, "magnetic_order": "none"}, "notes_on_the_results": {"notes": ["Without the coupling, neither edge is a threefold level that lies clear of the other bands, so no split-off energy is given."]}, "run_times": {"this_property": ["r²SCAN+SOC single point with band energies (10 atoms, 4×4×4 k-mesh, with a search for the band edges): 53 s on 16 vCPUs (AMD EPYC)."]}}